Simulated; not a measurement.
{"fragment": "NHNH", "formula": "H2N2", "face": "W(110)", "about": "Part of a network of reactions for the thermal atomic layer deposition of W on itself. The slab was cut from the crystal at rev-vdW-DF2's lattice (a = 3.172 Å), and is 6.7 Å thick, with its lowest 50% of atoms held. In rev-vdW-DF2's tests of this slab with Cl, CO and an adatom, a finer k-mesh than the energies' moved an energy of adsorption by up to 0.04 eV (2.1%), a wider cell (where the site was the same) by 0.010 eV (0.5%), and more held layers by 0.02 eV (0.8%), where the percentages are of those energies' mean size.", "method": "Plane-wave PAW DFT. rev-vdW-DF2 made the structures and vibrations, from starts that learned potentials proposed, and r²SCAN+rVV10, optB88-vdW and RPBE are single points on those structures. optB88-vdW is close kin to rev-vdW-DF2, so their agreement shows little, and RPBE has no dispersion, so it binds large fragments too weakly. A star marks what is adsorbed. Each fragment is alone in its cell on a clean face, where a film that grows is crowded and rough. Energies are electronic, with no zero-point energy unless they say so. The slab is W64, with its lowest 32 atoms held, in a cell of 1.14 nm² by 22.5 Å, with a dipole correction. Its k-mesh is 3×3 for structures and 3×3 for energies, which are extrapolated from a Gaussian smearing of 0.2 eV. Each energy had a search for lower electronic states. rev-vdW-DF2's also tested for a magnet, and the other methods have spin only where it found one. Free molecules and solids were relaxed in rev-vdW-DF2 too, in cells and meshes of their own, and each method has one cutoff for them and the slab. Atoms count as bonded within 1.22 times the sum of their covalent radii plus 0.1 Å, and hollows of different stacking aren't told apart. Wavenumbers are with the slab held still, so by the reduced mass the stretch of a bond to one of its atoms is too low, by up to about half where that atom is much the lighter.", "search": "The learned potential PET-MAD relaxed 40 starts, which were made by docking it at random sites. It then tried 16 changes to the lowest. Another learned potential relaxed 96 more starts. DFT relaxed 3 of the proposed structures.", "known_errors": ["Against 9 binding energies of H, O and small molecules on Ru, Rh and Ir, derived from measurements, the mean absolute error was 0.33 eV (29% of the mean size) in rev-vdW-DF2, 0.49 (43%) in r²SCAN+rVV10, 0.33 (29%) in optB88-vdW and 0.29 (25%) in RPBE. In rev-vdW-DF2, all of them were too strong. RPBE's error is mostly that of NH₃ and two alkanes, which it binds too weakly or not at all. In rev-vdW-DF2, 7 differences between them of over 0.2 eV (0.61 on average) were 25% off, and 100% had the right sign. So rev-vdW-DF2 missed our pass mark (0.2 eV and 25%, with differences under 50% off and 85% right in sign). Trends between faces are barely tested. No measured case had a halogen, a precursor or a large ligand, or was on Mo or a compound.", "A random 75 early fragments were searched again, about three times as hard and from another seed. In rev-vdW-DF2 that found a state over 0.1 eV lower (3% of a mean formation energy) in 6 of them, by at most 0.8 eV. The larger ones among them had had about 50 to 65 starts on PET-MAD, where later ones have 112."], "adsorption_energy_eV": {"reaction": "NHNH(g) → NHNH*", "rev-vdW-DF2": -3.88, "r²SCAN+rVV10": -4.24, "optB88-vdW": -3.8, "RPBE": -2.95, "range": "1.29 eV, 35% of their mean size (0.44 eV without RPBE)", "signs": "agree"}, "formation_energy_eV": {"reaction": "2 NH3(g) → NHNH* + 2 H2(g)", "rev-vdW-DF2": -0.63, "r²SCAN+rVV10": -0.67, "optB88-vdW": -0.63, "RPBE": 0.31, "range": "0.98 eV, 175% of their mean size (0.04 eV without RPBE)", "signs": "differ, but only by RPBE's"}, "desorption": {"about": "Whole, by detailed balance with an ideal gas, assuming that every collision sticks with no barrier, on 15 sites a nm². It may react sooner. The adsorbate's atoms vibrate harmonically on a rigid slab, with imaginary modes and those under 50 cm⁻¹ raised to that, which understates the entropy of what is loosely bound.", "°C": [200, 300, 400], "rev-vdW-DF2_zero_point_change_on_adsorbing_eV": 0.06, "free_energy_of_adsorption_at_10_Pa_eV": {"rev-vdW-DF2": [-2.56, -2.29, -2.03], "r²SCAN+rVV10": [-2.93, -2.66, -2.4], "optB88-vdW": [-2.48, -2.22, -1.96], "RPBE": [-1.63, -1.36, -1.1]}, "log10_rate_constant_per_s": {"rev-vdW-DF2": [-23.1, -16.1, -11.1], "r²SCAN+rVV10": [-27.0, -19.3, -13.9], "optB88-vdW": [-22.3, -15.4, -10.6], "RPBE": [-13.2, -7.9, -4.2], "range": [13.8, 11.4, 9.7], "range_without_RPBE": [4.7, 3.9, 3.3]}}, "in_rev-vdW-DF2": {"bonded": "N to 2 W (×2)", "bonds_to_the_slab_Å": {"N1–W(s)": [2.11, 2.23], "N3–W(s)": [2.11, 2.23]}, "own_bonds_Å": {"N1–H2": 1.03, "N1–N3": 1.49, "N3–H4": 1.03}, "bader_charge_e": -1.02, "bader_charges_e": {"N1": -0.89, "H2": 0.39, "N3": -0.89, "H4": 0.39}, "work_function_eV": {"clean": 5.02, "with_it": 4.42}, "d_band_centre_of_the_bonded_atoms_when_clean_eV": 0.0, "largest_move_of_a_slab_atom_Å": 0.14, "wavenumbers_cm-1": "195 319 393 507 535 549 643 742 1132 1272 3341 3351", "poses_and_their_eV_above_it_on_the_structures_mesh": [["N to 2 W (×2)", 0.0], ["N to 2 W (×2)", 0.29]], "structure_Å": "N1 0.00 0.00 1.58; H2 0.01 -0.38 2.53; N3 -0.46 1.42 1.58; H4 -0.47 1.80 2.53; W(s) -1.23 -0.69 0.01; W(s) 1.57 -0.56 0.09; W(s) -2.03 1.98 0.09; W(s) 0.77 2.11 0.01"}, "run_times": ["a search for a fragment's poses with the learned potential PET-MAD (68 atoms): 119 s on 16 vCPUs (AMD EPYC).", "relaxations with a learned potential, and not DFT (68 atoms): 13 s on one shared H100.", "rev-vdW-DF2 relaxation of a slab, 4 runs (64 to 68 atoms): 70 to 123 s each on 16 vCPUs (AMD EPYC, Intel Xeon).", "rev-vdW-DF2 single point on a slab, with a search for lower electronic states, 3 runs (64 to 68 atoms): 35 to 337 s each on 16 vCPUs (AMD EPYC).", "r²SCAN+rVV10 single point on a slab, with a search for lower electronic states, 2 runs (64 to 68 atoms): 143 to 196 s each on 16 vCPUs (Intel Xeon).", "optB88-vdW single point on a slab, with a search for lower electronic states, 2 runs (64 to 68 atoms): 50 to 75 s each on 16 vCPUs (AMD EPYC, Intel Xeon).", "RPBE single point on a slab, with a search for lower electronic states, 2 runs (64 to 68 atoms): 36 to 50 s each on 16 vCPUs (AMD EPYC).", "rev-vdW-DF2 force constants of an adsorbate by finite differences in the DFT code (68 atoms): 802 s on 16 vCPUs (Intel Xeon)."]}